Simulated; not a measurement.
{"formula": "LaC2BrO6", "space_group": "C2/c", "property": "Bader charges", "method": {"name": "r²SCAN, with Bader's analysis of the density", "program": "our DFT code", "known_error": "In our tests on over 100 crystals, our DFT code's and VASP's mean charges of an element differed by 0.01 e in the median, and by about 0.3 e at most, in perchlorates, where our DFT code's match a calculation with all the electrons."}, "notes": ["Sites are numbered by element in the order of the structure's list, and are given only where an element's atoms differ by 0.05 e or more.", "A Bader charge is not an oxidation state: in a salt it's usually smaller, and in an alloy it also counts how the atoms share the space.", "Our own script averages the atoms' charges, and gives any maximum of the density on a bond between two like atoms of a non-metal or metalloid to those atoms.", "The remaining notes are on the crystal's structure and ground state.", "The gap in r²SCAN is typically 20 to 30% too narrow, by our tests."], "structure": {"cell": {"a": 9.691, "b": 9.316, "c": 7.907, "beta": 124.8}, "sites": [["La", "4e", 0, 0.0763, 0.25], ["C", "8f", 0.2371, 0.3605, 0.2086], ["Br", "4e", 0, 0.6018, 0.25], ["O", "8f", 0.1335, 0.0875, 0.6248], ["O", "8f", 0.142, 0.2688, 0.2044], ["O", "8f", 0.22, 0.4151, 0.0436]], "relaxed_in": "r²SCAN", "starting_structure": "a calculated one from the Alexandria database"}, "values": {"mean_charges_e": {"La": 2.35, "C": 2.39, "Br": 0.37, "O": -1.25}, "charges_of_unlike_sites_e": {"O1": -1.3, "O2": -1.32, "O3": -1.12}, "mean_basin_volumes_Å3": {"La": 18.9, "C": 3.0, "Br": 29.1, "O": 15.3}}, "ground_state": {"method": "r²SCAN", "program": "our DFT code", "energy_above_hull_meV_per_atom": 63, "magnetic_order": "none"}, "run_times": {"this_property": ["Our DFT code, r²SCAN single point with Bader charges (20 atoms, 128 k-points): 8 s on 16 vCPUs (AMD EPYC)."]}}